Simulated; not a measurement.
{"formula": "Y3ScMg6", "space_group": "P2_1/m", "property": "electric field gradients and quadrupole couplings", "method": {"name": "r²SCAN", "program": "dft", "known_error": "These runs use the DFT code's usual PAW data, as the ground state did."}, "notes": ["The gradients are for atoms at rest. Vzz is the tensor's principal value of largest size. A coupling is the size of eQVzz/h, for the isotope's tabulated quadrupole moment Q (Stone, IAEA, INDC(NDS)-0833, 2021). A site's number counts its element's sites in the structure's order.", "The gradients are those of the magnetic state, whose order, uneven filling of the orbitals or slight distortion can give a site a gradient or an asymmetry that the structure's symmetry forbids. Where it makes a site's atoms differ, the largest is given. An NQR line leaves out the hyperfine field of that order, which would split it."], "caution": "Some of these results are doubtful; see the notes after them.", "values": {"sites": {"Y1": {"Vzz_1e21_V_per_m2": -1.57, "asymmetry": 0.59}, "Y2": {"Vzz_1e21_V_per_m2": -0.76, "asymmetry": 0.27}, "Y3": {"Vzz_1e21_V_per_m2": -3.41, "asymmetry": 0.28}, "Sc": {"Vzz_1e21_V_per_m2": -0.51, "asymmetry": 0.44, "Vzz_axis": "at 78° to its shortest bond (to Mg)", "isotope": "45Sc", "quadrupole_coupling_size_MHz": 2.7, "highest_NQR_line_MHz": 0.566}, "Mg1": {"Vzz_1e21_V_per_m2": -0.47, "asymmetry": 0.63, "isotope": "25Mg", "quadrupole_coupling_size_MHz": 2.26, "highest_NQR_line_MHz": 0.636}, "Mg2": {"Vzz_1e21_V_per_m2": 0.54, "asymmetry": 0.83, "isotope": "25Mg", "quadrupole_coupling_size_MHz": 2.6, "highest_NQR_line_MHz": 0.709}, "Mg3": {"Vzz_1e21_V_per_m2": -0.57, "asymmetry": 0.16, "isotope": "25Mg", "quadrupole_coupling_size_MHz": 2.74, "highest_NQR_line_MHz": 0.817}, "Mg4": {"Vzz_1e21_V_per_m2": 0.38, "asymmetry": 0.53, "isotope": "25Mg", "quadrupole_coupling_size_MHz": 1.82, "highest_NQR_line_MHz": 0.521}, "Mg5": {"Vzz_1e21_V_per_m2": 0.51, "asymmetry": 0.49, "isotope": "25Mg", "quadrupole_coupling_size_MHz": 2.46, "highest_NQR_line_MHz": 0.709}, "Mg6": {"Vzz_1e21_V_per_m2": 0.44, "asymmetry": 0.18, "isotope": "25Mg", "quadrupole_coupling_size_MHz": 2.13, "highest_NQR_line_MHz": 0.636}}}, "structure": {"cell": {"a": 9.199, "b": 5.215, "c": 11.13, "beta": 105.1}, "sites": [["Y", "2e", 0.0427, 0.25, 0.3984], ["Y", "2e", 0.2518, 0.25, 0.0075], ["Y", "2e", 0.8506, 0.25, 0.7898], ["Sc", "2e", 0.4525, 0.25, 0.5977], ["Mg", "2e", 0.1713, 0.25, 0.706], ["Mg", "2e", 0.367, 0.25, 0.3108], ["Mg", "2e", 0.5442, 0.25, 0.8916], ["Mg", "2e", 0.6449, 0.25, 0.1914], ["Mg", "2e", 0.7298, 0.25, 0.4851], ["Mg", "2e", 0.9408, 0.25, 0.0979]], "relaxed_in": "r²SCAN", "starting_structure": "a calculated one from the Alexandria database"}, "ground_state": {"method": "r²SCAN", "program": "dft", "energy_above_hull_meV_per_atom": 24, "magnetic_order": "ferromagnetic", "kind_of_order_is_decided_in_this_method": false}, "notes_on_the_results": {"notes": ["At Y1, Y2, Y3, Mg1, Mg2, Mg3, Mg4, Mg5 and Mg6, a coarser mesh of k-points may change the gradient by up to a quarter, or by 0.04 × 10²¹ V/m² where it is small.", "Where the asymmetry is near 1, Vzz's sign and axis say little.", "The remaining notes are on the crystal's structure and ground state.", "The magnetic order is undecided, since the lowest states are too close to rank with confidence. DFT often gives a metal weak moments that the real one lacks, so this one's may not be real."]}, "run_times": {"this_property": ["r²SCAN single point with electric field gradients (20 atoms, 360 k-points, spin-polarised): 8.0 min on 16 vCPUs (Intel Xeon).", "r²SCAN single point with electric field gradients on a coarser k-mesh as a check (20 atoms, 168 k-points, spin-polarised): 2.1 min on 16 vCPUs (Intel Xeon).", "Together these used 2.7 vCPU-hours."]}}